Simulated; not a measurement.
{"formula": "BaAuBi", "space_group": "P6_3/mmc", "property": "plasma frequency and Fermi velocity", "method": {"name": "r²SCAN+rVV10", "program": "The DFT code and BoltzTraP2 26.3.1", "known_error": "In our tests on 28 metals, its plasma frequencies missed the measured ones by 13% in the median and were mostly too high, most of all in the magnets Fe and FeSn, at 1.7 and 2.6 times the measured."}, "notes": ["The sums over the Fermi surface are at 300 K, without spin–orbit coupling. The plasma frequency is Drude's, unscreened. All electrons are taken to have one mean free path λ, which isn't calculated. Correlations that make electrons heavier are left out."], "caution": "Some of these results are doubtful; see the notes after them.", "values": {"plasma_frequency_eV": 1.21, "rms_fermi_velocity_1e5_m_per_s": 6.51, "resistivity_times_mean_free_path_1e-16_ohm_m2": 239, "lowest_plasma_frequency_eV": 0.53, "highest_plasma_frequency_eV": 1.43, "resistivity_times_mean_free_path_along_best_axis_1e-16_ohm_m2": 176, "resistivity_times_mean_free_path_along_worst_axis_1e-16_ohm_m2": 818}, "structure": {"cell": {"a": 4.906, "c": 9.28}, "sites": [["Ba", "2a", 0, 0, 0], ["Au", "2c", "1/3", "2/3", 0.25], ["Bi", "2d", "1/3", "2/3", 0.75]], "relaxed_in": "r²SCAN+rVV10", "starting_structure": "a calculated one from the Open Quantum Materials Database"}, "ground_state": {"method": "r²SCAN+rVV10", "program": "dft", "energy_above_hull_meV_per_atom": 0, "magnetic_order": "none"}, "notes_on_the_results": {"notes": ["The plasma frequency is 1.43 eV in the ab plane and 0.53 along c, with a root mean square of 1.21. On their own k-mesh, these sums have 0.042 states per eV and atom at the Fermi level.", "The resistivity times λ is 176 × 10⁻¹⁶ Ω m² in the ab plane and 818 along c, with a harmonic mean of 239.", "These figures aren't quite converged: between the two densest k-meshes that were used, the lowest, the middle and the highest plasma frequency differ by 0.01, 0.07 and 0.07 eV, and their root mean square by 4%.", "A check of the slopes at some points suggests that the interpolation makes the plasma frequency about 4% too low.", "In this method it has few carriers, whose number rests on a slight overlap of the bands, so these figures are only rough.", "The remaining notes are on the crystal's structure and ground state.", "Learned potentials relaxed some other structures of this formula and put them higher, and DFT didn't calculate them, so one may still be lower."]}, "run_times": {"this_property": ["r²SCAN+rVV10 single point with band energies, 2 runs (6 atoms, 320 k-points): 18 s (bands at 42 k-points) and 23 s (bands at 96 k-points) on 4 vCPUs (AMD EPYC).", "r²SCAN+rVV10 single point with band energies, 17 runs (6 atoms, 320 k-points): from 8 s (bands at 240 k-points) to 48 s (bands at 1,463 k-points) on 16 vCPUs (AMD EPYC), summing to 6.5 min.", "BoltzTraP2, band interpolation and Boltzmann transport, 5 runs (6 atoms, 4 bands): from 3 s (42 irreducible k-points) to 18 s (1,463 irreducible k-points) on 4 vCPUs (Intel Xeon), summing to 32 s.", "BoltzTraP2, band interpolation and Boltzmann transport, 2 runs (6 atoms, 4 bands): 1.8 min (3,915 irreducible k-points) and 11 min (10,647 irreducible k-points) on 32 vCPUs (AMD EPYC).", "Together these used 8.8 vCPU-hours."]}}